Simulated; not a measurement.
{"formula": "Ni6MnO8", "space_group": "Fm-3m", "property": "infrared spectrum", "method": {"name": "r²SCAN+U (U = 2.4 eV on Ni and 1.7 eV on Mn), from the harmonic vibrations at Γ and the Born charges, with those charges from Berry phases, and with the electronic permittivity in HSE06", "program": "dft", "known_error": "In our tests of r²SCAN on 200 measured infrared and Raman lines of 41 crystals, half of the frequencies were within 1.6% and nine in ten within 7%, soft ones worst, but no intensity was compared with a measurement; none of those tests was on a magnet."}, "notes": ["In our tests HSE06's electronic permittivity was 5% below the measured one in MnO, and 7 to 25% below PBEsol+U's in four oxides.", "By symmetry, the optical modes are A1g + Eg + 2T2g, seen in Raman spectra alone; 6T1u, seen in infrared spectra alone; and A2u + Eu + T1g + 3T2u, seen in neither.", "The magnetic order has less symmetry than the atoms, and the modes are averaged over its domains, so any splitting that it causes is left out.", "The lines are at their harmonic, transverse frequencies. Stability away from Γ wasn't calculated. Intensities are areas, averaged over directions and for a mole of the formula as it's written. A relative one has the largest as 100, and is null where symmetry forbids the line. Only the main shares of the kinetic energy are given. A line with no motion named may still stretch bonds.", "The remaining notes are on the crystal's structure and ground state.", "In our tests on oxides, the gap in r²SCAN with a U missed measured ones by 0.5 eV on average, and was about as often too wide as too narrow.", "r²SCAN+U can choose the wrong magnetic order, or give one to a crystal that really has none."], "caution": "The crystal's structure or ground state is in some doubt; see the notes after the results.", "values": {"infrared_active_lines": 6, "strongest_line_cm-1": 423, "its_intensity_km_per_mol": 4280, "total_intensity_km_per_mol": 8381, "highest_polar_longitudinal_frequency_cm-1": 651, "lines": [{"frequency_cm-1": 155, "symmetry": "T2u", "relative_intensity": null, "raman_active": false, "kinetic_energy": "Ni 95%"}, {"frequency_cm-1": 207, "symmetry": "T1u", "relative_intensity": 0, "raman_active": false, "kinetic_energy": "Ni 57%, Mn 29%"}, {"frequency_cm-1": 212, "symmetry": "T2u", "relative_intensity": null, "raman_active": false, "kinetic_energy": "Ni 97%"}, {"frequency_cm-1": 213, "symmetry": "Eu", "relative_intensity": null, "raman_active": false, "kinetic_energy": "Ni 100%"}, {"frequency_cm-1": 243, "symmetry": "T1u", "relative_intensity": 1, "raman_active": false, "kinetic_energy": "Ni 94%"}, {"frequency_cm-1": 325, "symmetry": "T1u", "relative_intensity": 35, "raman_active": false, "kinetic_energy": "Ni 63%, O 20%, Mn 16%"}, {"frequency_cm-1": 334, "symmetry": "T1g", "relative_intensity": null, "raman_active": false, "kinetic_energy": "O 100%"}, {"frequency_cm-1": 336, "symmetry": "A2u", "relative_intensity": null, "raman_active": false, "kinetic_energy": "Ni 100%"}, {"frequency_cm-1": 369, "symmetry": "T2g", "relative_intensity": null, "raman_active": true, "kinetic_energy": "O 100%"}, {"frequency_cm-1": 423, "symmetry": "T1u", "relative_intensity": 100, "raman_active": false, "kinetic_energy": "O 83%"}, {"frequency_cm-1": 445, "symmetry": "T2u", "relative_intensity": null, "raman_active": false, "kinetic_energy": "O 92%"}, {"frequency_cm-1": 487, "symmetry": "Eg", "relative_intensity": null, "raman_active": true, "kinetic_energy": "O 100%", "motion": "stretches Mn–O"}, {"frequency_cm-1": 487, "symmetry": "T1u", "relative_intensity": 17, "raman_active": false, "kinetic_energy": "O 89%"}, {"frequency_cm-1": 562, "symmetry": "T1u", "relative_intensity": 42, "raman_active": false, "kinetic_energy": "O 68%, Mn 29%", "motion": "stretches Mn–O"}, {"frequency_cm-1": 564, "symmetry": "T2g", "relative_intensity": null, "raman_active": true, "kinetic_energy": "O 100%"}, {"frequency_cm-1": 598, "symmetry": "A1g", "relative_intensity": null, "raman_active": true, "kinetic_energy": "O 100%", "motion": "stretches Mn–O"}]}, "structure": {"cell": {"a": 8.333}, "sites": [["Ni", "24d", 0, 0.25, 0.25], ["Mn", "4a", 0, 0, 0], ["O", "8c", 0.25, 0.25, 0.25], ["O", "24e", 0.2287, 0, 0]], "relaxed_in": "r²SCAN+U (U = 2.4 eV on Ni and 1.7 eV on Mn)", "starting_structure": "a measured one from the Crystallography Open Database"}, "ground_state": {"method": "r²SCAN+U", "program": "dft", "energy_above_hull_meV_per_atom": 1, "magnetic_order": "ferrimagnetic", "kind_of_order_is_decided_in_this_method": false}, "notes_on_the_results": {"notes": ["The Born charges, as means over directions and each element's atoms, are 2.15 for Ni, 3.53 for Mn and −2.06 for O. A flat surface's strongest phonon polariton, at which the permittivity is −1, lies at 630 cm⁻¹.", "The remaining notes are on the crystal's structure and ground state.", "The magnetic order is undecided, since most of the net moment is that of Mn spins, alone or in chains or layers, on which the other spins' couplings largely cancel, and no order was obtained that differs only in that these alternate.", "In its magnetic order, a distortion strains the crystal by up to 0.3%, which is averaged out in the structure that is given."]}, "run_times": {"this_property": ["r²SCAN+U finite-difference Γ-point phonons with their ground state (15 atoms, 5×5×5 k-mesh, spin-polarised): 5.2 min on 16 vCPUs (Intel Xeon).", "r²SCAN+U single point with Berry-phase polarisation, 8 runs (15 atoms, 5×5×5 k-mesh, spin-polarised): 59 s to 2.4 min each on 4 vCPUs (AMD EPYC), summing to 17 min.", "r²SCAN+U single point with Berry-phase polarisation, 4 runs (15 atoms, 5×5×5 k-mesh, spin-polarised): 55 to 74 s each on 16 vCPUs (AMD EPYC), summing to 4.4 min.", "HSE06 single point (15 atoms, 3×3×3 k-mesh, spin-polarised): 15 s on 16 vCPUs (AMD EPYC).", "HSE06 DFPT permittivity and Born charges with their ground state (15 atoms, 3×3×3 k-mesh, spin-polarised): 2.6 min on 16 vCPUs (AMD EPYC).", "Together these used 4.4 vCPU-hours."]}}